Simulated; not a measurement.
{"formula": "La2In3Ga", "space_group": "Fmmm", "property": "relaxed structure and formation energy", "method": {"name": "r²SCAN", "program": "dft", "known_error": "On alloys and other crystals with few anions or none in our tests, it missed measured formation enthalpies by 0.05 eV per atom and volumes by 1.5% on average. Its competing phases and elements may have used any of our builds. Put on one zero, their energies agreed within 0.13 meV per atom in nine of ten, but about one magnetic run in fifty ended in another state."}, "notes": ["The hull is built from a list of measured and predicted phases of these elements, in the same method. Most of those were relaxed by a learned potential and then loosely by DFT, which in a few left the potential's cell as it was.", "The states at the Fermi level are averaged over about 0.1 eV.", "A label such as La1 counts that element's sites, in the structure's order.", "The formation energy is relative to double hcp La, tetragonal In and α-Ga.", "Our list of phases has no other structure of this formula, so none was compared."], "caution": "Some of these results are doubtful; see the notes after them.", "structure": {"cell": {"a": 9.079, "b": 9.294, "c": 16.098}, "sites": [["La", "8f", 0.25, 0.25, 0.25], ["La", "8g", 0.2496, 0, 0], ["In", "8i", 0, 0, 0.1711], ["In", "16m", 0, 0.2432, 0.4143], ["Ga", "8i", 0, 0, 0.3332]], "relaxed_in": "r²SCAN", "before_relaxation": {"source": "a calculated one from the Alexandria database", "space_group": "Fmmm", "cell": {"a": 7.817, "b": 9.824, "c": 17.042}, "sites": [["La", "8f", 0.25, 0.25, 0.25], ["La", "8g", 0.2502, 0, 0], ["In", "8i", 0, 0, 0.1702], ["In", "16m", 0, 0.2443, 0.4146], ["Ga", "8i", 0, 0, 0.3333]]}}, "values": {"formation_energy_eV_per_atom": -0.668, "energy_above_hull_meV_per_atom": 39, "cohesive_energy_eV_per_atom": 3.65, "band_gap_eV": 0.0, "states_at_fermi_level_per_eV_per_atom": 0.46, "unenhanced_sommerfeld_coefficient_mJ_per_K2_per_mol_of_atoms": 1.09, "density_g_per_cm3": 6.77, "volume_Å3_per_atom": 28.3, "magnetic_order": "none", "dimensions_of_bonding": 3, "is_polar": false, "nearest_neighbours_Å": {"In–Ga": 2.61, "La–In": 3.49}, "neighbours": {"La1": "8 In at 3.49 Å and 4 Ga at 3.51 Å", "La2": "10 In (4 at 3.49 and 6 at 3.57 Å) and 2 Ga at 3.52 Å", "In1": "1 Ga at 2.61 Å, 2 In at 2.76 Å and 6 La (4 at 3.49 and 2 at 3.57 Å)", "In2": "1 Ga at 2.61 Å, 2 In at 2.76 Å and 6 La (4 at 3.49 and 2 at 3.57 Å)", "Ga": "3 In at 2.61 Å and 6 La (4 at 3.51 and 2 at 3.52 Å)"}, "lowest_mixture_of_other_formulas": [{"formula": "LaIn2", "space_group": "Imma", "share_of_atoms": 0.75, "formation_energy_eV_per_atom": -0.67, "structure_is_from": "the Materials Project"}, {"formula": "LaGa2", "space_group": "P6/mmm", "share_of_atoms": 0.25, "formation_energy_eV_per_atom": -0.819, "structure_is_from": "the Materials Project"}], "energy_above_that_mixture_meV_per_atom": 39}, "notes_on_the_results": {"notes": ["DFT reaches this structure both by itself and after a learned potential has taken the relaxation's first steps. No distortion of lower symmetry was looked for, except any that an order of spins or orbitals brings, so the crystal may be unstable against one.", "The crystal's relaxation moved far from the starting structure.", "No lower state came from starting with parallel or opposed spins."]}, "run_times": {"relaxation_and_ground_state": ["The learned potential PET-MAD, first guess at the structure, which DFT may not use (12 atoms): 10 s on 4 vCPUs (AMD EPYC).", "r²SCAN single point, 4 runs (12 atoms): from 28 s (128 k-points, light settings) to 44 s (32 k-points, spin-polarised) on 4 vCPUs (Intel Xeon), summing to 2.4 min.", "r²SCAN single point, 9 runs: from 9 s (12 atoms, 128 k-points, spin-polarised, light settings) to 33 s (24 atoms, 64 k-points, spin-polarised, light settings) on 16 vCPUs, summing to 2.9 min.", "r²SCAN relaxation, 3 runs (12 atoms, 128 k-points): from 13 s (4 steps) to 29 s (6 steps) on 16 vCPUs (Intel Xeon), summing to 70 s.", "r²SCAN relaxation (12 atoms, 48 k-points, 5 steps): 24 s on 4 vCPUs (Intel Xeon).", "r²SCAN single point with band energies (12 atoms, 147 k-points, bands at 110 k-points): 20 s on 16 vCPUs (Intel Xeon).", "Together these used 82 vCPU-minutes."]}}